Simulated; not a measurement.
{"formula": "Rb4HoTm3Se8", "space_group": "R-3m", "property": "relaxed structure and formation energy", "method": {"name": "r²SCAN+rVV10", "program": "our DFT code"}, "notes": ["A learned potential took the relaxation's first steps, and DFT finished it. No distortion of lower symmetry was looked for, except any that an order of spins or orbitals brings, so the crystal may be unstable against one.", "The hull is built from a list of measured and predicted phases of these elements, in the same method. Most of those were relaxed by a learned potential and then loosely by DFT, which in a few left the potential's cell as it was.", "A label such as Rb1 counts that element's sites, in the structure's order.", "The formation energy is relative to bcc Rb, hcp Ho (taken without spin, though weak 5d moments would lower that metal by about 20 meV per atom in r²SCAN with 4f frozen), hcp Tm (taken without spin, though weak 5d moments would lower that metal by about 25 meV per atom in r²SCAN with 4f frozen) and trigonal Se.", "Our list of phases has no other structure of this formula, so none was compared.", "Ho and Tm are calculated as trivalent, with their 4f electrons held in the core, so those moments and levels are left out. Their PAW files are pslibrary's, regenerated with an added f projector that was set by agreement with VASP.", "Holding 4f in the core leaves false steps in formation energy from one lanthanide to the next. The energy above the hull mostly cancels these steps. A frozen 4f shell overstates the lanthanides' contraction. In our r²SCAN tests against measured cells, insulators' volumes were typically 2% too large with Pr or Nd and 1 to 2% too small with Dy to Tm, against 0.5% too large with Y, La or Lu. Tm's empty 4f level may really lie below the conduction band, and narrow the gap.", "The gap in r²SCAN+rVV10 is usually too narrow, unless a real 4f level lies inside it."], "caution": "Some of these results are doubtful; see the notes after them.", "values": {"formation_energy_eV_per_atom": -2.031, "energy_above_hull_meV_per_atom": 0, "band_gap_eV": 2.27, "density_g_per_cm3": 5.83, "volume_Å3_per_atom": 29.3, "magnetic_order_without_4f_moments": "none", "dimensions_of_bonding": 3, "is_polar": false, "nearest_neighbours_Å": {"Tm–Se": 2.84, "Ho–Se": 2.86, "Rb–Se": 3.38}, "neighbours": {"Rb1": "6 Se at 3.38 Å", "Rb2": "6 Se at 3.39 Å [RbSe₆ octahedron, angles 75 to 105°]", "Ho": "6 Se at 2.86 Å [HoSe₆ octahedron, angles 86 to 94°]", "Tm": "6 Se at 2.84 Å [TmSe₆ octahedron, angles 86 to 94°]", "Se1": "3 Tm at 2.84 Å and 3 Rb at 3.39 Å", "Se2": "2 Tm at 2.84 Å, 1 Ho at 2.86 Å and 3 Rb (1 at 3.38 and 2 at 3.39 Å)"}, "lowest_mixture_of_other_formulas": [{"formula": "RbTmSe2", "space_group": "R-3m", "share_of_atoms": 0.75, "formation_energy_eV_per_atom": -2.028, "structure_is_by_analogy": true}, {"formula": "RbHoSe2", "space_group": "R-3m", "share_of_atoms": 0.25, "formation_energy_eV_per_atom": -2.038, "structure_is_from": "the Materials Project"}], "energy_above_that_mixture_meV_per_atom": 0}, "structure": {"cell": {"a": 8.285, "c": 23.657}, "sites": [["Rb", "3a", 0, 0, 0], ["Rb", "9e", 0.5, 0, 0], ["Ho", "3b", 0, 0, 0.5], ["Tm", "9d", 0.5, 0, 0.5], ["Se", "6c", 0, 0, 0.2315], ["Se", "18h", 0.1657, 0.8343, 0.1015]], "relaxed_in": "r²SCAN+rVV10", "before_relaxation": {"source": "a calculated one from the Alexandria database", "space_group": "R-3m", "cell": {"a": 8.4, "c": 23.953}, "sites": [["Rb", "3a", 0, 0, 0], ["Rb", "9e", 0.5, 0, 0], ["Ho", "3b", 0, 0, 0.5], ["Tm", "9d", 0.5, 0, 0.5], ["Se", "6c", 0, 0, 0.231], ["Se", "18h", 0.1658, 0.8342, 0.1021]]}}, "notes_on_the_results": {"notes": ["Through its 6 Se, Ho shares edges with 6 Tm. Through its 6 Se, Tm shares edges with 2 Ho and 4 Tm. That count leaves out Rb.", "No moments survive from a start with parallel spins.", "Whether the band gap is direct is left open, since the calculated cell is nearly 4 copies of a smaller one, whose bands it folds together."], "on_the_method": {"known_error": "On compounds with a large volume per atom in our tests, it missed measured formation enthalpies by 0.06 eV per atom and volumes by 1.7% on average. Its competing phases and elements may have used any of our builds. Put on one zero, their energies agreed within 0.13 meV per atom in nine of ten, but about one magnetic run in fifty ended in another state."}}, "run_times": {"relaxation_and_ground_state": ["The learned potential PET-OMat, first guess at the structure, which DFT may not use (16 atoms): 6 s on 4 vCPUs (Intel Xeon).", "Our DFT code, r²SCAN+rVV10 single point (16 atoms, 25 k-points, spin-polarised): 25 s on 4 vCPUs (Intel Xeon).", "Our DFT code, r²SCAN+rVV10 single point (16 atoms, 108 k-points): 7 s on 16 vCPUs (Intel Xeon).", "Our DFT code, r²SCAN+rVV10 relaxation (16 atoms, 25 k-points, 5 steps): 21 s on 16 vCPUs (Intel Xeon).", "Our DFT code, r²SCAN+rVV10 single point with band energies (16 atoms, 25 k-points, bands at 35 k-points): 16 s on 16 vCPUs (Intel Xeon).", "Our DFT code, r²SCAN+rVV10 single point with band energies (16 atoms, 25 k-points, bands at 3 k-points): 19 s on 4 vCPUs (Intel Xeon).", "Together these used 15 vCPU-minutes."]}}